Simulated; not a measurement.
{"formula": "CaYAuTe3", "space_group": "Pnma", "property": "spin–orbit splittings at the band edges", "method": {"name": "r²SCAN with spin–orbit coupling", "program": "dft", "known_error": "In our tests on 11 semiconductors with no atom heavier than tellurium, r²SCAN's split-off energies were typically 5% under the measured ones (in Carrier and Wei, arXiv:cond-mat/0403409), while its gaps are usually too narrow, and its spin splittings have had only one test against measurement (Sakano et al., arXiv:1205.3005)."}, "notes": ["The bands, and so the gap, were made self-consistent with spin–orbit coupling, with no atom moved.", "The crystal has an inversion, which with time reversal keeps every level twofold, so no band's spins are split.", "Coordinates of k are in the reciprocal axes of the conventional cell.", "The remaining notes are on the crystal's structure and ground state.", "Without spin–orbit coupling, a narrow gap in r²SCAN+rVV10 of a compound of Sb, Te, Hg or Tl can be too wide as well as too narrow.", "With spin–orbit coupling a gap in r²SCAN+rVV10 is usually too narrow, so it needn't be nearer the real one than the gap without."], "caution": "The crystal's structure or ground state is in some doubt; see the notes after the results.", "structure": {"cell": {"a": 14.134, "b": 4.25, "c": 11.637}, "sites": [["Ca", "4c", 0.2117, 0.25, 0.0571], ["Y", "4c", 0.0056, 0.25, 0.3249], ["Au", "4c", 0.496, 0.25, 0.5882], ["Te", "4c", 0.1169, 0.25, 0.5566], ["Te", "4c", 0.3514, 0.25, 0.7491], ["Te", "4c", 0.3719, 0.25, 0.3781]], "relaxed_in": "r²SCAN+rVV10", "starting_structure": "a calculated one from the Open Quantum Materials Database"}, "values": {"r²SCAN_gap_without_the_coupling_eV": 0.89, "r²SCAN_gap_with_the_coupling_eV": 0.78, "valence_top_at": "Γ", "conduction_bottom_at": "near k = (0, 0, 0.42)", "valence_spin_splitting_meV": 0, "valence_spin_splitting_coefficient_α_eV_Å": 0, "conduction_spin_splitting_meV": 0, "conduction_spin_splitting_coefficient_α_eV_Å": 0}, "ground_state": {"method": "r²SCAN+rVV10", "program": "dft", "energy_above_hull_meV_per_atom": 28, "magnetic_order": "none"}, "notes_on_the_results": {"notes": ["Without the coupling, neither edge is a threefold level that lies clear of the other bands, so no split-off energy is given.", "The remaining notes are on the crystal's structure and ground state.", "The ground state's band edges weren't searched for again with spin–orbit coupling, so its gap with that may be too wide."]}, "run_times": {"this_property": ["r²SCAN single point (24 atoms, 12 k-points): 14 s on 4 vCPUs (Intel Xeon).", "r²SCAN single point (24 atoms, 56 k-points): 16 s on 16 vCPUs (Intel Xeon).", "r²SCAN single point with band energies, 3 runs (24 atoms, 40 k-points): from 16 s (bands at 7 k-points) to 40 s (bands at 74 k-points) on 16 vCPUs (Intel Xeon), summing to 85 s.", "r²SCAN+SOC single point with band energies (24 atoms, 24 k-points, with a search for the band edges over many further k-points): 88 s on 16 vCPUs (Intel Xeon).", "Together these used 51 vCPU-minutes."]}}